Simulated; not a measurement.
{"formula": "Li6MgH8", "space_group": "Fm-3m", "property": "effective masses", "method": {"name": "r²SCAN without spin–orbit coupling or phonons, as the bare bands' conductivity masses, averaged over each edge's carriers at 300 K", "program": "The DFT code and BoltzTraP2 26.3.1", "known_error": "In our tests against HSE06 with spin–orbit coupling, r²SCAN's mean masses were 8% off for the electrons of 12 semiconductors and 13% off for the holes of nine, which were mostly too light."}, "notes": ["The distance to the next band is the least at one k-point, among the states within 0.1 eV of the edge.", "The remaining notes are on the crystal's structure and ground state.", "The gap in r²SCAN is typically 20 to 30% too narrow, by our tests."], "values": {"electron_mass_mₑ": 0.71, "electron_density_of_states_mass_mₑ": 1.6, "effective_density_of_conduction_states_at_300_K_per_cm3": 5.3e+19, "conduction_bottom_at": "Γ", "distance_to_the_next_conduction_band_eV": 0.0, "hole_mass_mₑ": 1.0, "hole_density_of_states_mass_mₑ": 2.6, "effective_density_of_valence_states_at_300_K_per_cm3": 1.1e+20, "valence_top_at": "Γ", "distance_to_the_next_valence_band_eV": 0.0}, "structure": {"cell": {"a": 8.149}, "sites": [["Li", "24d", 0, 0.25, 0.25], ["Mg", "4a", 0, 0, 0], ["H", "8c", 0.25, 0.25, 0.25], ["H", "24e", 0.2357, 0, 0]], "relaxed_in": "r²SCAN", "starting_structure": "a calculated one, made by putting other elements into a structure from the Materials Project or the Crystallography Open Database and relaxing it with the learned potential PET-OMat"}, "ground_state": {"method": "r²SCAN", "program": "dft", "energy_above_hull_meV_per_atom": 20, "magnetic_order": "none"}, "notes_on_the_results": {"notes": ["Three bands meet at the conduction bottom, to within 5 meV.", "Two bands meet at the valence top, to within 5 meV."]}, "run_times": {"this_property": ["r²SCAN single point with band energies, 2 runs (15 atoms, 4×4×4 k-mesh): 5 s (bands at 20 k-points) and 11 s (bands at 92 k-points) on 4 vCPUs (Intel Xeon).", "r²SCAN single point with band energies, 4 runs (15 atoms, 4×4×4 k-mesh): from 4 s (bands at 236 k-points) to 13 s (bands at 320 k-points) on 16 vCPUs (Intel Xeon), summing to 35 s.", "BoltzTraP2, band interpolation and Boltzmann transport (15 atoms, 6 bands, 494 irreducible k-points): 19 s on 4 vCPUs (AMD EPYC).", "Together these used 12 vCPU-minutes."]}}